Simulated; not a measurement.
{"formula": "BaIr2B2", "space_group": "I4/mmm", "property": "optical response and colour of a metal", "method": {"name": "r²SCAN", "program": "dft", "known_error": "In our tests on 21 metals, its reflectance near 633 nm missed the measured one by 4 percentage points in the median, but by 19 to 28 in copper, TiN and AuAl₂, and in an earlier test by 38 in VN."}, "notes": ["The spectrum is that of independent particles, without local fields or spin–orbit coupling. The free electrons' damping isn't calculated, but taken as 0.1 eV. The transitions between bands are smeared by 0.1 eV, and their lifetimes, which would smooth peaks and dips, are left out.", "A reflectance is a flat surface's at normal incidence, and the colour is that of its mirror reflection in daylight. They and ε are means over polarisations. The film is free-standing and has that mean ε, and the sunlight is AM1.5G. The sphere is far smaller than the wavelength, and a value for a range is a mean over photon energy.", "The lowest plasmon is taken as the first energy at which ε₁ rises through zero with an ε₂ under 2, or under 5 if that zero is sharp. The strongest peak of energy loss can lie far higher. Over 8 eV ε₁ often grazes zero, so the plasmon can be many eV wide, and another zero could have counted. Its energy hasn't been tested against measurement."], "structure": {"cell": {"a": 3.936, "c": 11.465}, "sites": [["Ba", "2a", 0, 0, 0], ["Ir", "4d", 0, 0.5, 0.25], ["B", "4e", 0, 0, 0.3174]], "relaxed_in": "r²SCAN", "starting_structure": "a calculated one from the Materials Project"}, "values": {"unscreened_plasma_energy_of_free_electrons_eV": 3.24, "least_unscreened_plasma_energy_over_polarisations_eV": 2.6, "polarisation_of_plasmon_and_onset": "across c", "lowest_plasmon_eV": 12.37, "interband_onset_eV": null, "reflectance_percent": {"450 nm": 35, "550 nm": 36, "633 nm": 33, "650 nm": 33}, "permittivity_at_633_nm": {"ε1": 6.7, "ε2": 8.9}, "interband_ε2": {"0.5 eV": 19, "0.75 eV": 12, "1 eV": 8.9, "1.25 eV": 7.6, "1.5 eV": 10, "2 eV": 8.8, "3 eV": 8.6, "5 eV": 8.1}, "colour_CIELAB": {"L*": 66, "a*": -4, "b*": 0, "C*": 4}, "sunlight_absorbed_by_an_opaque_piece_percent": 61, "daylight_through_a_10_nm_film_percent": 40, "width_of_hyperbolic_range_eV": 0.0, "absorption_of_a_small_sphere_in_water_um2_per_um3": {"400 to 700 nm": 14, "700 to 1350 nm": 8.3}, "mean_interband_ε2_from_800_to_2500_nm": 11}, "ground_state": {"method": "r²SCAN", "program": "dft", "energy_above_hull_meV_per_atom": 0, "magnetic_order": "none"}, "notes_on_the_results": {"notes": ["The free electrons' plasma energy is 3.24 eV (3.5 across c and 2.6 along c). The plasmon is given for light polarised across c, where the crystal conducts best. That polarisation's ε₁ first rises through zero at 1.08 eV, but with an ε₂ of 10 that is too damped to count as a plasmon. The lowest zero that is sharp, or has little loss, is the plasmon at 12.37 eV.", "Up to 8 eV, the mean ε₂ of the transitions between bands has local peaks of 11 at 2.4 eV and 8.1 at 5.0 eV. For light polarised across c, the ε₂ of the transitions between bands is already over 1 at 0.3 eV, the lowest energy that is looked at, so no onset is given. A clear window, in which it stays under 1 just above the plasmon, is looked for only where the plasmon lies under 5 eV.", "At 633 nm, by axis, ε is 7.5 + 11i across c and 5.0 + 5.3i along c. Depending on the polarisation, it reflects 37% across c and 25% along c, a contrast of 12 points.", "Between 0.5 and 5 eV, a small sphere of it in water absorbs with its most prominent peak at 1.08 eV, where its cross-section for each volume is 9.0 μm² per μm³ and ε is 0.06 + 10i for the polarisation that absorbs most. By 5 eV that cross-section has risen further, to 38. The sphere's plasmon needs ε₁ near −3.5 and a small ε₂.", "From 6.52 eV to 7.71 eV, ε₁ is negative for one polarisation and positive for another, and that is the widest of several such stretches. But to count as hyperbolic it has to be larger in size than ε₂ in both, and no such range is 0.05 eV wide. Within that stretch it comes nearest at 7.04 eV, where ε is −0.95 + 5.9i across c and 2.1 + 4.7i along c."]}, "run_times": {"this_property": ["r²SCAN single point with independent-particle optics (5 atoms, 800 k-points, 42 empty bands): 5.0 min on 4 vCPUs (AMD EPYC)."]}}